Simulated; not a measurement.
{"formula": "RbFeS2", "space_group": "Immm", "property": "infrared spectrum", "method": {"name": "r²SCAN+rVV10, from the harmonic vibrations at Γ and the Born charges, with those charges from Berry phases, and with the electronic permittivity in HSE06", "program": "dft", "known_error": "In our tests of r²SCAN on 200 measured infrared and Raman lines of 41 crystals, half of the frequencies were within 1.6% and nine in ten within 7%, soft ones worst, but no intensity was compared with a measurement; none of those tests was on a magnet."}, "notes": ["In our tests HSE06's electronic permittivity was 5% below the measured one in MnO, and 7 to 25% below PBEsol+U's in four oxides.", "Only a few kinds of bond are examined in naming a mode's motion, so it may also stretch others.", "The lines are at their harmonic, transverse frequencies, and a negative one is imaginary. Stability away from Γ wasn't calculated. Intensities are areas, averaged over directions and for a mole of the formula as it's written. A relative one has the largest as 100, and is null where symmetry forbids the line. Brackets give the direction of the field that is absorbed. Only the main shares of the kinetic energy are given.", "The remaining notes are on the crystal's structure and ground state.", "A real form can lie above another if it is made at high pressure or temperature. DFT can also misrank two forms, as r²SCAN puts rutile above anatase, and hcp Co above bcc.", "Without a U, the gap in r²SCAN+rVV10 of a compound with moments on an open d shell can be several times too narrow.", "r²SCAN+rVV10 can choose the wrong magnetic order, or give one to a crystal that really has none."], "caution": "Some of these results are doubtful; see the notes after them.", "structure": {"cell": {"a": 5.386, "b": 6.854, "c": 11.232}, "sites": [["Rb", "4i", 0, 0, 0.3282], ["Fe", "4e", 0.2492, 0, 0], ["S", "4g", 0, 0.257, 0], ["S", "4j", 0.5, 0, 0.1583]], "relaxed_in": "r²SCAN+rVV10", "starting_structure": "a calculated one from the Materials Project"}, "values": {"infrared_active_lines": 9, "strongest_line_cm-1": 316, "its_intensity_km_per_mol": 340, "total_intensity_km_per_mol": 657, "highest_polar_longitudinal_frequency_cm-1": 406, "lines": [{"frequency_cm-1": -13, "symmetry": "B3g", "relative_intensity": null, "raman_active": true, "kinetic_energy": "S 64%, Rb 36%"}, {"frequency_cm-1": 64, "symmetry": "B2g", "relative_intensity": null, "raman_active": true, "kinetic_energy": "Rb 98%"}, {"frequency_cm-1": 72, "symmetry": "B1u (∥ c)", "relative_intensity": 10, "raman_active": false, "kinetic_energy": "Rb 57%, S 28%"}, {"frequency_cm-1": 75, "symmetry": "Ag", "relative_intensity": null, "raman_active": true, "kinetic_energy": "Rb 100%"}, {"frequency_cm-1": 78, "symmetry": "B2u (∥ b)", "relative_intensity": 11, "raman_active": false, "kinetic_energy": "Rb 55%, Fe 25%, S 20%"}, {"frequency_cm-1": 82, "symmetry": "B3u (∥ a)", "relative_intensity": 7, "raman_active": false, "kinetic_energy": "Rb 58%, Fe 22%, S 20%"}, {"frequency_cm-1": 86, "symmetry": "B3g", "relative_intensity": null, "raman_active": true, "kinetic_energy": "Rb 60%, S 40%"}, {"frequency_cm-1": 119, "symmetry": "B1g", "relative_intensity": null, "raman_active": true, "kinetic_energy": "Fe 61%, S 39%"}, {"frequency_cm-1": 139, "symmetry": "B2g", "relative_intensity": null, "raman_active": true, "kinetic_energy": "Fe 65%, S 33%"}, {"frequency_cm-1": 153, "symmetry": "B1u (∥ c)", "relative_intensity": 0, "raman_active": false, "kinetic_energy": "S 82%, Fe 17%"}, {"frequency_cm-1": 165, "symmetry": "B2u (∥ b)", "relative_intensity": 0, "raman_active": false, "kinetic_energy": "S 91%"}, {"frequency_cm-1": 169, "symmetry": "B3g", "relative_intensity": null, "raman_active": true, "kinetic_energy": "S 97%"}, {"frequency_cm-1": 246, "symmetry": "Ag", "relative_intensity": null, "raman_active": true, "kinetic_energy": "Fe 55%, S 45%"}, {"frequency_cm-1": 290, "symmetry": "B3u (∥ a)", "relative_intensity": 0, "raman_active": false, "kinetic_energy": "S 100%"}, {"frequency_cm-1": 303, "symmetry": "B1g", "relative_intensity": null, "raman_active": true, "kinetic_energy": "S 61%, Fe 39%", "motion": "stretches Fe–S"}, {"frequency_cm-1": 304, "symmetry": "B2g", "relative_intensity": null, "raman_active": true, "kinetic_energy": "S 66%, Fe 34%", "motion": "stretches Fe–S"}, {"frequency_cm-1": 316, "symmetry": "B3u (∥ a)", "relative_intensity": 100, "raman_active": false, "kinetic_energy": "Fe 51%, S 49%", "motion": "stretches Fe–S"}, {"frequency_cm-1": 367, "symmetry": "Ag", "relative_intensity": null, "raman_active": true, "kinetic_energy": "S 98%", "motion": "stretches Fe–S"}, {"frequency_cm-1": 384, "symmetry": "B1u (∥ c)", "relative_intensity": 30, "raman_active": false, "kinetic_energy": "S 59%, Fe 41%", "motion": "stretches Fe–S"}, {"frequency_cm-1": 388, "symmetry": "B2u (∥ b)", "relative_intensity": 34, "raman_active": false, "kinetic_energy": "S 58%, Fe 42%", "motion": "stretches Fe–S"}, {"frequency_cm-1": 398, "symmetry": "Ag", "relative_intensity": null, "raman_active": true, "kinetic_energy": "S 57%, Fe 43%", "motion": "stretches Fe–S"}]}, "ground_state": {"method": "r²SCAN+rVV10", "program": "dft", "energy_above_hull_meV_per_atom": 8, "magnetic_order": "antiferromagnetic"}, "notes_on_the_results": {"notes": ["By symmetry, the optical modes are 4Ag + 2B1g + 3B2g + 3B3g, seen in Raman spectra alone; and 3B1u + 3B2u + 3B3u, seen in infrared spectra alone.", "The Born charges, as means over directions and each element's atoms, are 1.33 for Rb, 1.48 for Fe and −1.41 for S. A line's dipole needn't follow from the mean Born charges, since their principal values run from 0.88 to 2.58 for Fe and from −1.98 to −0.42 for S.", "The lowest vibration at Γ, at 13i cm⁻¹, is too near zero to tell whether the crystal would distort.", "The remaining notes are on the crystal's structure and ground state.", "The crystal lies 8 meV per atom above another structure of this formula, one from the Materials Project in space group C2/c."]}, "run_times": {"this_property": ["r²SCAN+rVV10 finite-difference Γ-point phonons with their ground state (8 atoms, 120 k-points, spin-polarised): 1.9 min on 16 vCPUs (AMD EPYC).", "r²SCAN+rVV10 single point with Berry-phase polarisation, 13 runs (8 atoms, 7×7×7 k-mesh, spin-polarised): 7 to 29 s each on 16 vCPUs, summing to 3.6 min.", "HSE06 single point (8 atoms, 48 k-points, spin-polarised): 30 s on 16 vCPUs (AMD EPYC).", "HSE06 DFPT permittivity and Born charges with their ground state (8 atoms, 48 k-points, further k-points of its own for the field's response, spin-polarised): 2.4 min on 32 vCPUs (AMD EPYC).", "Together these used 2.9 vCPU-hours."]}}